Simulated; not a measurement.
{"formula": "Sr2RhTaO6", "space_group": "I4/m", "property": "point defect", "of": {"defect": "O vacancy", "site": ["O", "8h", 0.2157, 0.2913, 0]}, "method": {"name": "HSE06 supercell at one k-point, with the atoms held where r²SCAN left them after a search in PBEsol, and corrected for its size", "program": "VASP 6.6.1, with our DFT code for the band gap and the permittivities, and pydefect 0.10.1 for the correction", "known_error": "Seven anion vacancies' levels were 0.5 eV from measured ones on average."}, "notes": ["In such a compound of Rh and Ta, HSE06's gap may be too wide as well as too narrow, and the levels' depths err with it.", "The remaining notes are on the crystal's structure and ground state.", "In our tests on compounds of Rh, Ir, Pd, Pt or Au with oxygen or a halogen, the gap in r²SCAN was typically 30 to 50% narrower than HSE06's, which may itself be too wide."], "caution": "Some of these results are doubtful; see the notes after them.", "structure": {"cell": {"a": 5.593, "c": 8.001}, "sites": [["Sr", "4d", 0, 0.5, 0.25], ["Rh", "2a", 0, 0, 0], ["Ta", "2b", 0, 0, 0.5], ["O", "4e", 0, 0, 0.2534], ["O", "8h", 0.2157, 0.2913, 0]], "relaxed_in": "r²SCAN", "starting_structure": "a calculated one, made by putting other elements into a structure from the Materials Project or the Crystallography Open Database and relaxing it with the learned potential PET-OMat"}, "values": {"host_band_gap_eV": 3.02, "stable_charges": [2, 1, 0], "further_charges_may_be_stable": true, "transition_levels": [{"charges": "+2/+1", "above_valence_band_eV": 0.56, "below_conduction_band_eV": 2.46}, {"charges": "+1/0", "above_valence_band_eV": 1.48, "below_conduction_band_eV": 1.54}]}, "ground_state": {"method": "r²SCAN", "program": "our DFT code", "energy_above_hull_meV_per_atom": 0, "magnetic_order": "none"}, "notes_on_the_results": {"notes": ["Charges from +2 to 0 were calculated, in a supercell of 60 atoms whose images lie 9.7 Å apart. There, at one mean-value k-point, away from Γ, VASP relaxed eight defect structures with PBEsol, and then, with r²SCAN, the best at each charge that the defect held. A relaxation stops, often at its first step in the second functional, once it is predicted to gain under 4 meV more in the first or 8 meV in the second, and that gain is counted. One that runs out of steps may have up to 50 meV left. The size correction (after Kumagai and Oba) uses a static permittivity of 18 to 21 by axis. Of two sites it is on the one that is lowest at a charge of +2, by 0.08 eV in PBEsol. Its other charges were started only there, and on another site its levels may differ.", "VASP then ran HSE06 on three of the defect's structures and on the perfect cell, with the atoms held. Those are the states that were stable in r²SCAN or might become so, and the hybrid hasn't tested any other charge. The valence-band top is the perfect cell's highest level, moved by r²SCAN's step from its k-point to the true top, and the gap of 3.0 eV is HSE06's by our DFT code. These values leave out spin–orbit coupling, which narrows the ground state's gap by 0.04 eV.", "As the Fermi level rises through the gap, the defect's charge goes from +2 to +1, then 0. (+2/+1) lies 0.56 eV above the valence-band top and 2.46 eV below the conduction-band bottom. (+1/0) lies 1.48 eV above the valence-band top and 1.54 eV below the conduction-band bottom. No negative state was found to be stable in the gap.", "Counting from the valence-band top, the study from r²SCAN's energies, in the same gap, has (+2/+1) at 0.69 eV; (+1/0) at 1.38 eV.", "At a charge of +2, its nearest Ta (at first 1.97 Å away) moves about 0.15 Å outwards, and its nearest Rh (at first 2.03 Å away) moves by under 0.05 Å on average. At a charge of +1, with one unpaired electron and 78% of the atoms' spin on one Rh, its nearest Ta (at first 1.97 Å away) moves about 0.15 Å outwards, and its nearest Rh (at first 2.03 Å away) moves about 0.15 Å inwards. At a charge of 0, its nearest Ta (at first 1.97 Å away) moves about 0.05 Å outwards, and its nearest Rh (at first 2.03 Å away) moves about 0.35 Å inwards.", "At a charge of +2, HSE06 leaves a force of 1.0 eV/Å, net of any in the perfect cell, on an atom, so that state might gain up to some tenths of an eV by relaxing.", "No run was made at a negative charge, since the search stops where PBEsol shows no level of the defect's own for more electrons, so such a state isn't ruled out.", "Another form of this crystal is 1 meV per atom lower, so this one may be unstable to a distortion that this supercell can't hold."]}, "run_times": {"this_property": ["Our DFT code, HSE06 single point with band energies (10 atoms, 4×4×4 k-mesh, bands at 3 k-points): 24 s on 16 vCPUs (AMD EPYC).", "Our DFT code, r²SCAN single point with band energies (10 atoms, 6×6×6 k-mesh, bands at 4 k-points): 12 s on 4 vCPUs (AMD EPYC).", "Our DFT code, r²SCAN DFPT Γ-point phonons, permittivity and Born charges with their ground state (10 atoms, 5×5×5 k-mesh, further k-points of its own for the field's response): 26 s on 16 vCPUs (AMD EPYC).", "pydefect, finite-size charge corrections, 9 runs: 2 s each on 4 vCPUs (AMD EPYC), summing to 18 s.", "Its runs, timed or not, include those on the perfect crystal, and the semilocal search for the defect's structures."]}}